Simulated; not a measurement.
{"material": "amorphous Si₀.₆Al₀.₄N₁.₂ on GaN", "family": "amorphous insulators on GaN and silicon carbide", "design": {"channel": "GaN", "host": "Si", "guest": "Al", "share": 0.4, "nitrogen": 1}, "what": "one cell of amorphous Si₀.₆Al₀.₄N₁.₂", "formula": "Al24N72Si36", "method": "Quenched from the melt with the learned potential PET-MAD, which also gave the vibrations, and relaxed with its cell in r²SCAN (our DFT code). The gap with vibrations is from one snapshot, so its difference from the gap at rest is noisy. A gap is at Γ. It passes over one filled level for every 20 anions, and up to as many empty ones that are spread over fewer than ten atoms. The optical permittivity is from r²SCAN in VASP.", "check_against_measurements": {"summary": "Barriers for holes were compared with 18 photoemission values from three groups, mostly of simple oxides on GaN. A change of insulator within one group's values was 0.63 eV off, against 1.03 eV for predicting no change, but among the metal oxides alone it was hardly better than predicting no change. Barriers for electrons failed the same check (1.6 eV off, no better than no change), and oxynitrides, the interface's own dipole and the other properties are unchecked.", "properties": {"barrier for holes": {"bar": "missed, with an error in a change of 0.63 eV, where 0.5 was allowed and predicting no change gives 1.03", "least_change_taken_as_resolved": "0.65 eV"}}, "failed": {"barrier for electrons": "an error in a change of 1.63 eV, against a bar of 0.50 and 1.60 for predicting no change"}}, "known_limit": "Against 12 measured cases on GaN and SiC, ten of this method's conduction edges were within about 0.8 eV, as often high as low. MgO's was about 3 eV too low, and that of an oxide of Al and Ti 1.5 eV too high. So a change in the barrier for electrons between insulators was no better than predicting none.", "caveats": ["By our own rule, a cell is partly crystallised if its cations' strongest Bragg peak is over half a perfect crystal's. Glassy ones have 0.15 to 0.4 of it, and some lie between.", "The hybrid's gaps of these glasses can miss those of real films by about 2 eV either way. Silica's is 9.9 eV against a measured 8.9 (Afanas'ev and Stesmans, 2000), and MgO's barriers on GaN are 2.3 eV for holes and 0.1 for electrons, against a measured 1.2 and 2.8 (Supardan and colleagues, 2019)."], "quench_ps": 13.8, "partly_crystallised": false, "density_g_cm3": 2.699, "optical_permittivity_zz": 3.789, "gap_ev": {"r2scan": 2.744, "hse06": 3.586, "dielectric_dependent_pbe0": 4.445, "dielectric_dependent_pbe0_with_vibrations": 4.316}, "cations": {"Al": {"anions_around": 3.917, "median_bond_angstrom": 1.882}, "Si": {"anions_around": 3.917, "median_bond_angstrom": 1.733}}, "largest_force_left_ev_angstrom": 0.067, "structure_from_learned_potential": {"lattice_angstrom": [[11.848, 0.0, 0.0], [0.0, 11.848, 0.0], [0.0, 0.0, 11.848]], "sites_fractional": [["N", 0.3612, 0.3822, 0.4544], ["N", 0.9782, 0.6764, 0.3817], ["N", 0.0648, 0.6658, 0.9853], ["Al", 0.5884, 0.0842, 0.6505], ["Al", 0.3707, 0.712, 0.3649], ["Si", 0.7698, 0.5089, 0.144], ["N", 0.5868, 0.9783, 0.1758], ["N", 0.2351, 0.7955, 0.3594], ["Al", 0.1159, 0.6948, 0.4436], ["N", 0.6482, 0.6976, 0.8687], ["Al", 0.9989, 0.1956, 0.2129], ["Si", 0.7827, 0.2146, 0.8035], ["N", 0.3314, 0.4521, 0.8393], ["Al", 0.6018, 0.7271, 0.4804], ["Si", 0.9833, 0.5849, 0.27], ["N", 0.6193, 0.7633, 0.6343], ["Si", 0.2834, 0.8402, 0.2225], ["Si", 0.0614, 0.423, 0.438], ["N", 0.1443, 0.3025, 0.4319], ["Al", 0.8071, 0.7224, 0.1187], ["Si", 0.0028, 0.1492, 0.966], ["Si", 0.7466, 0.886, 0.3612], ["N", 0.7085, 0.339, 0.8213], ["Si", 0.3999, 0.0764, 0.4681], ["N", 0.1141, 0.1656, 0.6292], ["N", 0.0552, 0.851, 0.836], ["Al", 0.2325, 0.5144, 0.7436], ["N", 0.7367, 0.4337, 0.2659], ["N", 0.4898, 0.0058, 0.7565], ["N", 0.4282, 0.7953, 0.2353], ["N", 0.3197, 0.5673, 0.6223], ["N", 0.2682, 0.7381, 0.1194], ["N", 0.4952, 0.3605, 0.6916], ["N", 0.8, 0.0197, 0.3585], ["N", 0.5054, 0.3839, 0.2411], ["Si", 0.6055, 0.4232, 0.7645], ["N", 0.4086, 0.3295, 0.0332], ["Si", 0.6762, 0.3671, 0.9604], ["Si", 0.7056, 0.9571, 0.0989], ["Si", 0.7865, 0.1649, 0.3662], ["Si", 0.5953, 0.0319, 0.8691], ["N", 0.2334, 0.376, 0.6449], ["Al", 0.131, 0.9835, 0.8782], ["Si", 0.7239, 0.8626, 0.6222], ["N", 0.271, 0.3582, 0.2424], ["N", 0.6701, 0.9284, 0.9514], ["N", 0.3684, 0.5842, 0.2735], ["N", 0.6535, 0.2111, 0.324], ["N", 0.9763, 0.45, 0.3273], ["Al", 0.2255, 0.5103, 0.2727], ["N", 0.6888, 0.9922, 0.5849], ["Si", 0.1042, 0.9757, 0.1404], ["Si", 0.9885, 0.1322, 0.6977], ["N", 0.0075, 0.2501, 0.0717], ["Si", 0.2748, 0.4677, 0.5339], ["Si", 0.1268, 0.2936, 0.579], ["N", 0.7926, 0.4033, 0.0412], ["N", 0.0643, 0.8349, 0.1053], ["Si", 0.001, 0.7954, 0.9699], ["N", 0.8047, 0.3917, 0.4839], ["N", 0.4483, 0.6985, 0.4908], ["Al", 0.6933, 0.4934, 0.5172], ["N", 0.4558, 0.6084, 0.0338], ["N", 0.5777, 0.4144, 0.4454], ["Al", 0.8466, 0.6963, 0.451], ["N", 0.3327, 0.2123, 0.7864], ["N", 0.8798, 0.5979, 0.1751], ["N", 0.1153, 0.5968, 0.2096], ["Si", 0.0595, 0.5662, 0.8837], ["Al", 0.8805, 0.9905, 0.2232], ["N", 0.8414, 0.1762, 0.4977], ["N", 0.0166, 0.4401, 0.892], ["Al", 0.1633, 0.7546, 0.7188], ["Si", 0.3943, 0.6681, 0.1475], ["N", 0.6318, 0.2502, 0.0372], ["Si", 0.746, 0.8158, 0.8863], ["N", 0.7145, 0.627, 0.4527], ["Si", 0.3755, 0.6923, 0.611], ["N", 0.6124, 0.8406, 0.3726], ["Si", 0.5953, 0.6092, 0.9802], ["N", 0.4496, 0.0104, 0.3355], ["Al", 0.9415, 0.889, 0.7344], ["Al", 0.8338, 0.0255, 0.5322], ["Al", 0.2246, 0.8809, 0.4956], ["N", 0.9421, 0.0077, 0.6465], ["N", 0.6873, 0.6172, 0.0879], ["N", 0.4911, 0.1585, 0.5427], ["N", 0.2691, 0.0071, 0.8079], ["Si", 0.8777, 0.2975, 0.5662], ["N", 0.1253, 0.6161, 0.7694], ["N", 0.8754, 0.2486, 0.2858], ["N", 0.8122, 0.8405, 0.4936], ["Al", 0.3626, 0.9307, 0.6956], ["Si", 0.3908, 0.09, 0.8334], ["N", 0.6768, 0.1165, 0.7867], ["Al", 0.4545, 0.4704, 0.3565], ["Si", 0.8487, 0.3834, 0.3433], ["N", 0.7993, 0.8326, 0.7496], ["N", 0.8559, 0.7877, 0.9777], ["Si", 0.3619, 0.3458, 0.7492], ["Si", 0.6477, 0.6632, 0.7283], ["N", 0.3111, 0.1547, 0.3719], ["Si", 0.1293, 0.6987, 0.1094], ["N", 0.3304, 0.9771, 0.5472], ["N", 0.6551, 0.5309, 0.6799], ["N", 0.7973, 0.0636, 0.1155], ["N", 0.3274, 0.7816, 0.7068], ["N", 0.8842, 0.2368, 0.7015], ["N", 0.0063, 0.3747, 0.5652], ["N", 0.1305, 0.7863, 0.5695], ["N", 0.4311, 0.1718, 0.1734], ["Al", 0.4927, 0.315, 0.5383], ["Al", 0.783, 0.207, 0.0681], ["Al", 0.9334, 0.3577, 0.9808], ["N", 0.4816, 0.0982, 0.9451], ["Si", 0.5258, 0.8967, 0.2769], ["N", 0.0243, 0.0438, 0.2362], ["N", 0.1722, 0.5278, 0.4389], ["Si", 0.3956, 0.3227, 0.1752], ["N", 0.8633, 0.2035, 0.9277], ["N", 0.7888, 0.8549, 0.2064], ["N", 0.2517, 0.9781, 0.1921], ["N", 0.5786, 0.473, 0.9122], ["N", 0.0843, 0.0356, 0.0134], ["Al", 0.1985, 0.1465, 0.7553], ["Al", 0.4212, 0.4656, 0.9597], ["N", 0.0575, 0.1228, 0.8291], ["Si", 0.3437, 0.0775, 0.2523], ["Al", 0.5605, 0.112, 0.2544], ["Si", 0.4925, 0.2102, 0.0336], ["Si", 0.2714, 0.292, 0.3715], ["Si", 0.6241, 0.354, 0.3142]]}, "structure_after_r2scan": {"lattice_angstrom": [[11.899, -0.015, -0.017], [-0.015, 11.964, -0.081], [-0.017, -0.081, 11.528]], "sites_fractional": [["N", 0.3601, 0.3824, 0.4553], ["N", 0.9781, 0.6664, 0.3902], ["N", 0.0592, 0.6658, 0.9849], ["Al", 0.5905, 0.0825, 0.6474], ["Al", 0.3671, 0.711, 0.3689], ["Si", 0.7699, 0.5138, 0.1445], ["N", 0.585, 0.9769, 0.1743], ["N", 0.2306, 0.7923, 0.3727], ["Al", 0.1109, 0.694, 0.4549], ["N", 0.6548, 0.6991, 0.8669], ["Al", 0.0012, 0.1951, 0.2154], ["Si", 0.7839, 0.2142, 0.8062], ["N", 0.3315, 0.4539, 0.8455], ["Al", 0.6029, 0.7254, 0.4765], ["Si", 0.9838, 0.5802, 0.2714], ["N", 0.6231, 0.7657, 0.6325], ["Si", 0.2778, 0.839, 0.228], ["Si", 0.06, 0.4236, 0.4386], ["N", 0.1429, 0.3049, 0.4301], ["Al", 0.8092, 0.7244, 0.1176], ["Si", 0.0043, 0.1497, 0.9688], ["Si", 0.7436, 0.887, 0.3582], ["N", 0.7104, 0.339, 0.8186], ["Si", 0.3945, 0.0784, 0.4706], ["N", 0.1157, 0.1672, 0.6281], ["N", 0.0612, 0.8486, 0.8323], ["Al", 0.232, 0.5123, 0.7488], ["N", 0.7328, 0.4347, 0.2643], ["N", 0.4902, 0.0053, 0.7538], ["N", 0.422, 0.7966, 0.2391], ["N", 0.3194, 0.5676, 0.6262], ["N", 0.2644, 0.7366, 0.1204], ["N", 0.4941, 0.3617, 0.6959], ["N", 0.795, 0.0208, 0.3586], ["N", 0.5018, 0.385, 0.2404], ["Si", 0.6077, 0.4244, 0.7644], ["N", 0.4142, 0.3283, 0.0279], ["Si", 0.6827, 0.3694, 0.9622], ["Si", 0.7051, 0.9561, 0.0964], ["Si", 0.7827, 0.1652, 0.3601], ["Si", 0.5973, 0.0312, 0.8674], ["N", 0.2332, 0.3766, 0.649], ["Al", 0.1291, 0.9835, 0.8774], ["Si", 0.7297, 0.8626, 0.6175], ["N", 0.2691, 0.3584, 0.238], ["N", 0.6727, 0.9266, 0.9448], ["N", 0.3668, 0.5838, 0.2741], ["N", 0.6492, 0.2115, 0.323], ["N", 0.9747, 0.4439, 0.3234], ["Al", 0.2252, 0.5098, 0.2721], ["N", 0.6932, 0.992, 0.5834], ["Si", 0.1016, 0.9748, 0.1452], ["Si", 0.9899, 0.129, 0.6945], ["N", 0.0209, 0.2521, 0.074], ["Si", 0.274, 0.4667, 0.5366], ["Si", 0.1258, 0.2947, 0.5814], ["N", 0.7988, 0.4113, 0.0398], ["N", 0.0639, 0.8344, 0.109], ["Si", 0.0024, 0.7969, 0.9669], ["N", 0.8038, 0.3887, 0.4829], ["N", 0.4522, 0.6905, 0.491], ["Al", 0.6933, 0.4925, 0.5151], ["N", 0.4592, 0.6126, 0.0334], ["N", 0.5763, 0.4126, 0.4475], ["Al", 0.8421, 0.6928, 0.4449], ["N", 0.3331, 0.2128, 0.7897], ["N", 0.8784, 0.6018, 0.1799], ["N", 0.1141, 0.5941, 0.2093], ["Si", 0.0566, 0.5638, 0.8831], ["Al", 0.8794, 0.9907, 0.2226], ["N", 0.8505, 0.1793, 0.4882], ["N", 0.0201, 0.4369, 0.8908], ["Al", 0.1621, 0.7546, 0.7299], ["Si", 0.3914, 0.6697, 0.1479], ["N", 0.637, 0.2558, 0.0422], ["Si", 0.7547, 0.8168, 0.8783], ["N", 0.7118, 0.6237, 0.4471], ["Si", 0.3788, 0.6889, 0.6129], ["N", 0.6104, 0.8403, 0.3709], ["Si", 0.5988, 0.6135, 0.9791], ["N", 0.4466, 0.0114, 0.3364], ["Al", 0.9647, 0.8707, 0.6967], ["Al", 0.8351, 0.0318, 0.5286], ["Al", 0.2131, 0.8835, 0.5093], ["N", 0.9465, 0.0064, 0.638], ["N", 0.6889, 0.6214, 0.0903], ["N", 0.49, 0.1585, 0.5439], ["N", 0.2703, 0.0093, 0.8116], ["Si", 0.8799, 0.2973, 0.5658], ["N", 0.1243, 0.6133, 0.7676], ["N", 0.8623, 0.2465, 0.2643], ["N", 0.8118, 0.8369, 0.4859], ["Al", 0.3615, 0.9326, 0.6959], ["Si", 0.3926, 0.0915, 0.8349], ["N", 0.6774, 0.118, 0.7874], ["Al", 0.4546, 0.4727, 0.3594], ["Si", 0.845, 0.3809, 0.3377], ["N", 0.8141, 0.8265, 0.7389], ["N", 0.8593, 0.7888, 0.9758], ["Si", 0.3617, 0.346, 0.7551], ["Si", 0.6557, 0.664, 0.7235], ["N", 0.3087, 0.1573, 0.3724], ["Si", 0.1256, 0.6983, 0.1111], ["N", 0.3222, 0.9814, 0.5487], ["N", 0.6557, 0.5308, 0.6776], ["N", 0.7962, 0.0615, 0.1131], ["N", 0.3196, 0.7857, 0.6962], ["N", 0.885, 0.2321, 0.7009], ["N", 0.0059, 0.3755, 0.5682], ["N", 0.1029, 0.7987, 0.585], ["N", 0.4297, 0.1724, 0.1727], ["Al", 0.4915, 0.3141, 0.5397], ["Al", 0.785, 0.2093, 0.0846], ["Al", 0.9379, 0.3562, 0.9847], ["N", 0.4874, 0.0993, 0.9461], ["Si", 0.5222, 0.8974, 0.2772], ["N", 0.0221, 0.0448, 0.2437], ["N", 0.1704, 0.5278, 0.4428], ["Si", 0.3939, 0.322, 0.1724], ["N", 0.8657, 0.2071, 0.9347], ["N", 0.7874, 0.8569, 0.2056], ["N", 0.2484, 0.9755, 0.1964], ["N", 0.584, 0.4755, 0.914], ["N", 0.0799, 0.0337, 0.0163], ["Al", 0.1994, 0.1465, 0.7572], ["Al", 0.4279, 0.4675, 0.9632], ["N", 0.058, 0.1212, 0.8295], ["Si", 0.3421, 0.0778, 0.2517], ["Al", 0.5567, 0.1097, 0.2554], ["Si", 0.4995, 0.2132, 0.0332], ["Si", 0.27, 0.2934, 0.3698], ["Si", 0.6209, 0.3541, 0.3124]]}, "run_times": ["r²SCAN and HSE06 on the channel's crystal in our DFT code (4 atoms): 11 s on 16 vCPUs (Intel Xeon).", "melt, quench and vibrations of the glass with PET-MAD, 6 runs (132 atoms): 2,128 to 2,859 s each on 4 vCPUs (AMD EPYC).", "r²SCAN relaxation of the glass in our DFT code, 6 runs (132 atoms): 145 to 733 s each on 16 vCPUs (AMD EPYC, Intel Xeon).", "levels of the glass in our DFT code, once with HSE06 and twice with dielectric-dependent PBE0, 6 runs (132 atoms): 149 to 618 s each on 16 vCPUs (AMD EPYC, Intel Xeon).", "melt and quench of the insulator on the channel with PET-MAD, 10 runs (317 atoms): 1,336 to 2,366 s each on 16 vCPUs (AMD EPYC, Intel Xeon).", "r²SCAN relaxation of the stack in our DFT code, 10 runs (407 atoms): 344 to 482 s each on 16 vCPUs (AMD EPYC, Intel Xeon)."]}